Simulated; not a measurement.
{"formula": "Ti6FeAl2", "space_group": "P-62m", "property": "orbital make-up of the electronic states", "method": {"name": "r²SCAN, with Löwdin's projections of the states", "program": "our DFT code", "known_error": "In our tests on 61 crystals, our DFT code and VASP agreed within 0.05 eV on a centre and 1 point on a share nine times in ten, but another choice of orbitals often changes a share by 10 to 60% of itself, and typically moves a centre by 0.1 eV, or by 0.3 for an early metal's d and 0.7 for a metal's p."}, "notes": ["Our DFT code projects the states on free atoms' orbitals, made orthogonal by Löwdin's method, and our own script averages over energy, so counts and shares are approximate.", "A shell's centre is the mean energy of the middle 80% of its filled states, over all its element's atoms, and its marks are the means around their 10% and 90% points. Its count includes its share of the bonds, so a formally empty shell has one too.", "Energies are from the Fermi level, and states are counted down to −12 eV, or −17 for Ti 3d and Al 3p. A shell may have gaps between its marks, so its centre is a mean and needn't be a level. Weight in a distant band can pull a mark far out, and the centre too.", "Densities of states are of both spins, and are converged to about 5%, except beside narrow peaks and in dips. Those at the Fermi level are averaged over about 0.1 eV, so beside a steep edge they take in its tail.", "The rest of the states lies in shells that aren't named, such as most elements' outer s, or in no orbital, as between the atoms. Most metals' empty p shells aren't projected on, so their neighbours' counts and shares take in part of that weight.", "The remaining notes are on the crystal's structure and ground state.", "r²SCAN puts the magnetic metals Cr, Fe and Co too low in energy beside many of their compounds, so one that has been made can seem unstable, most of all where that element is among its competing phases."], "caution": "The crystal's structure or ground state is in some doubt; see the notes after the results.", "values": {"filled_shells": {"Ti 3d": {"electrons_per_atom": 2.9, "centre_eV": -1.3, "lower_mark_eV": -3.1, "upper_mark_eV": -0.2}, "Fe 3d": {"electrons_per_atom": 7.0, "centre_eV": -1.93, "lower_mark_eV": -2.8, "upper_mark_eV": -0.9}, "Al 3p": {"electrons_per_atom": 2.6, "centre_eV": -2.26, "lower_mark_eV": -5.0, "upper_mark_eV": -0.6}}, "states_at_the_fermi_level_per_eV_per_atom": 0.99, "mean_states_per_eV_per_atom_in_ranges_from_the_fermi_level": {"−1.5 to 0 eV": 1.23, "−0.3 to 0 eV": 1.06, "0 to 0.3 eV": 0.86, "0 to 1.5 eV": 0.94}, "shares_at_the_fermi_level_percent": {"Ti 3d": 74, "Fe 3d": 7, "Al 3p": 6, "the rest": 14}, "states_at_the_fermi_level_per_eV_per_atom_of_its_element": {"Ti 3d": 1.1, "Fe 3d": 0.58, "Al 3p": 0.25}}, "structure": {"cell": {"a": 7.442, "c": 3.023}, "sites": [["Ti", "3f", 0.3867, 0, 0], ["Ti", "3g", 0.7476, 0, 0.5], ["Fe", "1a", 0, 0, 0], ["Al", "2d", "1/3", "2/3", 0.5]], "relaxed_in": "r²SCAN", "starting_structure": "a calculated one from the Alexandria database"}, "ground_state": {"method": "r²SCAN", "program": "our DFT code", "energy_above_hull_meV_per_atom": 60, "magnetic_order": "antiferromagnetic", "kind_of_order_is_decided_in_this_method": false}, "notes_on_the_results": {"notes": ["Within 1.5 eV of the Fermi level the density of states, per eV and atom and averaged over about 0.1 eV, is highest (1.50) at −0.35 eV. It stays above half of that from −1.93 to +0.23 eV, which reaches beyond those 1.5 eV. Within 1.5 eV of the Fermi level it is lowest (0.72) at +0.35 eV.", "The remaining notes are on the crystal's structure and ground state.", "The magnetic order is undecided, since the lowest states are too close to rank with confidence. DFT often gives a metal weak moments that the real one lacks, so this one's may not be real.", "In its magnetic order, a distortion strains the crystal by up to 0.4% and shifts atoms by up to 0.04 Å, which is averaged out in the structure that is given."]}, "run_times": {"this_property": ["Our DFT code, r²SCAN single point with density of states (36 atoms, 100 k-points, 567-point k-mesh for the density of states, spin-polarised): 17 min on 16 vCPUs (AMD EPYC)."]}}